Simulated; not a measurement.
{"formula": "MgRuB2", "space_group": "Pnma", "property": "orbital make-up of the electronic states", "method": {"name": "r²SCAN, with Löwdin's projections of the states", "program": "our DFT code", "known_error": "In our tests on 61 crystals, our DFT code and VASP agreed within 0.05 eV on a centre and 1 point on a share nine times in ten, but another choice of orbitals often changes a share by 10 to 60% of itself, and typically moves a centre by 0.1 eV, or by 0.3 for an early metal's d and 0.7 for a metal's p."}, "notes": ["Our DFT code projects the states on free atoms' orbitals, made orthogonal by Löwdin's method, and our own script averages over energy, so counts and shares are approximate.", "A shell's centre is the mean energy of the middle 80% of its filled states, over all its element's atoms, and its marks are the means around their 10% and 90% points. Its count includes its share of the bonds, so a formally empty shell has one too.", "Energies are from the Fermi level, and states are counted down to −12 eV, or −17 for B 2p. A shell may have gaps between its marks, so its centre is a mean and needn't be a level. Weight in a distant band can pull a mark far out, and the centre too.", "Densities of states are of both spins, and are converged to about 5%, except beside narrow peaks and in dips. Those at the Fermi level are averaged over about 0.1 eV, so beside a steep edge they take in its tail.", "The rest of the states lies in shells that aren't named, such as most elements' outer s, or in no orbital, as between the atoms. Most metals' empty p shells aren't projected on, so their neighbours' counts and shares take in part of that weight."], "structure": {"cell": {"a": 5.584, "b": 5.037, "c": 6.187}, "sites": [["Mg", "4c", 0.0016, 0.25, 0.1562], ["Ru", "4c", 0.1747, 0.25, 0.6858], ["B", "8d", 0.1421, 0.5772, 0.4731]], "relaxed_in": "r²SCAN", "starting_structure": "a calculated one, made by putting other elements into a structure from the Materials Project or the Crystallography Open Database and relaxing it with the learned potential PET-OMat"}, "values": {"filled_shells": {"Ru 4d": {"electrons_per_atom": 7.3, "centre_eV": -3.28, "lower_mark_eV": -6.5, "upper_mark_eV": -1.0}, "B 2p": {"electrons_per_atom": 2.7, "centre_eV": -4.65, "lower_mark_eV": -9.0, "upper_mark_eV": -1.1}}, "states_at_the_fermi_level_per_eV_per_atom": 0.23, "mean_states_per_eV_per_atom_in_ranges_from_the_fermi_level": {"−1.5 to 0 eV": 0.38, "−0.3 to 0 eV": 0.21, "0 to 0.3 eV": 0.37, "0 to 1.5 eV": 0.33}, "shares_at_the_fermi_level_percent": {"Ru 4d": 47, "B 2p": 40, "the rest": 13}, "states_at_the_fermi_level_per_eV_per_atom_of_its_element": {"Ru 4d": 0.44, "B 2p": 0.19}}, "ground_state": {"method": "r²SCAN", "program": "our DFT code", "energy_above_hull_meV_per_atom": 69, "magnetic_order": "none"}, "notes_on_the_results": {"notes": ["Within 1.5 eV of the Fermi level the density of states, per eV and atom and averaged over about 0.1 eV, is highest (0.73) at +0.35 eV. It stays above half of that from +0.18 to +0.68 eV. Within 1.5 eV of the Fermi level it is lowest (0.070) at the upper end of that range."]}, "run_times": {"this_property": ["Our DFT code, r²SCAN single point with density of states (16 atoms, 294 k-points, 1,716-point k-mesh for the density of states): 30 s on 16 vCPUs (AMD EPYC)."]}}